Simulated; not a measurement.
{"formula": "Cs6U5O12(AsO4)4", "space_group": "P-1", "property": "refractive index and optical absorption", "method": {"name": "r²SCAN with spin–orbit coupling, by independent particles, with the shift that would give HSE06's gap without the coupling, and without excitons, local fields or phonons", "program": "dft", "known_error": "In our tests it missed 15 measured gaps of compounds of Tl, Pb or Bi by 0.4 eV on average, mostly too low, and eight refractive indices were 4% too high."}, "notes": ["Each transition is smeared by 0.1 eV, which limits how well an onset is placed.", "The onsets share the error of HSE06's gap.", "The remaining notes are on the crystal's structure and ground state.", "Where empty 5f levels set the gap, that in r²SCAN can be far narrower than a hybrid functional's, and we haven't tested it against measurement.", "With spin–orbit coupling a gap in r²SCAN is usually too narrow, so it needn't be nearer the real one than the gap without."], "caution": "Some of these results are doubtful; see the notes after them.", "values": {"refractive_index_at_long_wavelengths": 1.76, "electronic_permittivity": 3.09, "refractive_index_at_589_nm": 1.79, "refractive_index_at_589_nm_by_polarisation": {"at 30° from b": 1.76, "at 44° from c": 1.78, "at 23° from a": 1.83}, "birefringence_at_long_wavelengths": 0.078, "birefringence_at_589_nm": 0.065, "abbe_number": 32, "onset_of_direct_absorption_at_1_per_μm_eV": 3.91, "onset_above_band_gap_eV": 0.07, "onset_of_direct_absorption_at_10_per_μm_eV": 4.52, "direct_absorption_at_589_nm_per_μm": 0, "efficiency_of_an_ideal_solar_cell_0.5_μm_thick_by_direct_absorption_percent": 0.1}, "structure": {"cell": {"a": 7.831, "b": 9.364, "c": 11.99, "alpha": 75.54, "beta": 73.59, "gamma": 86.7}, "sites": [["Cs", "2i", 0.3787, 0.2989, 0.0297], ["Cs", "2i", 0.4358, 0.3747, 0.3718], ["Cs", "2i", 0.4925, 0.1233, 0.7336], ["U", "1a", 0, 0, 0], ["U", "2i", 0.0116, 0.6239, 0.2216], ["U", "2i", 0.0493, 0.0161, 0.6557], ["As", "2i", 0.105, 0.6888, 0.5069], ["As", "2i", 0.1358, 0.6769, 0.8845], ["O", "2i", 0.0151, 0.4332, 0.1317], ["O", "2i", 0.0235, 0.7225, 0.3838], ["O", "2i", 0.0259, 0.7427, 0.0083], ["O", "2i", 0.0363, 0.424, 0.3763], ["O", "2i", 0.04, 0.1179, 0.8116], ["O", "2i", 0.0755, 0.8675, 0.5215], ["O", "2i", 0.1688, 0.8329, 0.7701], ["O", "2i", 0.1737, 0.0562, 0.265], ["O", "2i", 0.228, 0.391, 0.7327], ["O", "2i", 0.2385, 0.0153, 0.9814], ["O", "2i", 0.2524, 0.6339, 0.1765], ["O", "2i", 0.2724, 0.0844, 0.5733], ["O", "2i", 0.315, 0.6406, 0.4766], ["O", "2i", 0.3292, 0.6023, 0.891]], "relaxed_in": "r²SCAN", "starting_structure": "a measured one from the Crystallography Open Database"}, "ground_state": {"method": "r²SCAN", "program": "dft", "energy_above_hull_meV_per_atom": 0, "magnetic_order": "none"}, "notes_on_the_results": {"notes": ["Every transition is moved up by 1.79 eV, which without the coupling would make the least direct gap 4.20 eV, as in HSE06. The coupling narrows r²SCAN's least direct gap by 0.33 eV, to 2.08 eV, which the shift makes 3.87 eV. It narrows r²SCAN's band gap by 0.33 eV, and the same change turns the 4.18 eV in HSE06 into 3.85 eV.", "Some polarisation reaches 1 per μm at 3.87 eV, and at 4.43 eV all of them do, a spread of 0.56 eV. The first polarisation lies at 9° from b and the last nearly perpendicular to the bc plane, 90° apart.", "Up to 11 eV, the mean ε₂, smoothed by 0.1 eV, has peaks of 1.1 at 4.7 eV, 1.3 at 5.6 eV and 3.1 at 9.2 eV.", "Without the coupling, by the same functional and shift, absorption would reach 1 per μm at 4.24 eV, which is 0.06 eV above its band gap of 4.18 eV; the spread between polarisations would be 0.43 eV; the index at 589 nm would be 1.79; the Abbe number would be 33.2; a film's efficiency would be 0.0%.", "With an empty 5f shell, the real absorption can begin far under HSE06's gap. UO₃'s begins about 1 eV under it (Wei et al., Chem. Sci. 16, 6744, 2025), and uranyl salts absorb from 2.5 eV (Skrodzki et al., Sci. Rep. 8, 11629, 2018), though our HSE06 gives UO₂F₂ a gap of 5.0 eV. r²SCAN misplaces the f levels of uranium, so the transitions from or to them are unreliable.", "A uranyl group also absorbs light from about 2.5 eV (Skrodzki et al., 2018, Sci. Rep. 8, 11629), by an excitation within the group, which a band gap leaves out.", "The remaining notes are on the crystal's structure and ground state.", "The ground state's band edges weren't searched for again with spin–orbit coupling, so its gap with that may be too wide."]}, "run_times": {"this_property": ["r²SCAN single point (43 atoms, 12 k-points): 14 s on 16 vCPUs (AMD EPYC).", "HSE06 single point with band energies (43 atoms, 12 k-points, bands at 6 k-points): 13 min on 32 vCPUs (Intel Xeon).", "r²SCAN+SOC single point with band energies (43 atoms, 12 k-points, with a search for the band edges over many further k-points): 46 s on 16 vCPUs (AMD EPYC).", "r²SCAN+SOC single point with independent-particle optics (43 atoms, 12 k-points, 96-point k-mesh for the optics, 438 empty bands): 1.8 h on 32 vCPUs (AMD EPYC).", "r²SCAN single point with independent-particle optics, 2 runs (43 atoms, 395 bands): 79 s (24 k-points, 12-point k-mesh for the optics, k·p interpolation between the k-points) and 2.2 min (12 k-points, 96-point k-mesh for the optics) on 16 vCPUs (AMD EPYC).", "Together these used 66 vCPU-hours."]}}